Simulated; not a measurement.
{"formula": "Y2SnTe", "space_group": "R-3m", "property": "Mössbauer parameters", "of": {"nucleus": "119Sn"}, "method": {"name": "r²SCAN+rVV10", "program": "dft", "known_error": "In our tests its isomer shifts missed 27 measured ones by 0.12 mm/s on average, and its splittings were typically a quarter off, and too large for tin(II)."}, "notes": ["The parameters are for atoms at rest. Velocities are for the γ ray of 23.87 keV. The splitting has the sign of eQVzz, for the excited level's tabulated quadrupole moment Q of −132 mb (Stone, IAEA, INDC(NDS)-0833, 2021).", "The isomer shift is against CaSnO₃ or SnO₂, from the density at the nucleus by a straight line that is fitted to the measured shifts of 27 sites. How well it ranks similar crystals hasn't been tested.", "Spin–orbit coupling is left out, which can move the gradients at and beside Sn and Te. In our tests it moved some heavy elements' by next to nothing, and Bi's in Bi₂Se₃ by over half."], "values": {"sites": {"Sn": {"isomer_shift_mm_per_s": 1.88, "quadrupole_splitting_mm_per_s": 0.01, "Vzz_1e21_V_per_m2": -0.104, "asymmetry": 0, "Vzz_axis": "along c"}}}, "structure": {"cell": {"a": 4.374, "c": 21.61}, "sites": [["Y", "6c", 0, 0, 0.2549], ["Sn", "3a", 0, 0, 0], ["Te", "3b", 0, 0, 0.5]], "relaxed_in": "r²SCAN+rVV10", "starting_structure": "a calculated one from the Alexandria database"}, "ground_state": {"method": "r²SCAN+rVV10", "program": "dft", "energy_above_hull_meV_per_atom": 12, "magnetic_order": "none"}, "notes_on_the_results": {"notes": ["By Löwdin's projections, Sn's valence shell holds 1.38 s and 3.39 p electrons, of which the p orbital along the axis of Vzz holds 1.16 electrons, and the two across it 1.11 each on average. These counts move charge from anions to cations, so they compare only between sites with like neighbours, and to about 0.03 electron. In our tests an imbalance of under 0.2 electron followed the gradient poorly. In a few test crystals an s electron was worth about +3.6 mm/s of shift, and a p electron −0.4.", "The remaining notes are on the crystal's structure and ground state.", "The crystal lies 12 meV per atom above another structure of this formula, one from Alexandria in space group I4_1/amd."]}, "run_times": {"this_property": ["r²SCAN+rVV10 single point with electric field gradients, 2 runs (4 atoms): 10 s (4,000 k-points) and 15 s (8,788 k-points) on 16 vCPUs (AMD EPYC).", "r²SCAN+rVV10 single point (4 atoms, 2,048 k-points): 23 s on 4 vCPUs (AMD EPYC).", "Together these used 8.2 vCPU-minutes."]}}